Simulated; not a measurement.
{"formula": "MgIr2Ga3", "space_group": "Cmmm", "property": "orbital make-up of the electronic states", "method": {"name": "r²SCAN, with Löwdin's projections of the states", "program": "our DFT code", "known_error": "In our tests on 61 crystals, our DFT code and VASP agreed within 0.05 eV on a centre and 1 point on a share nine times in ten, but another choice of orbitals often changes a share by 10 to 60% of itself, and typically moves a centre by 0.1 eV, or by 0.3 for an early metal's d and 0.7 for a metal's p."}, "notes": ["Our DFT code projects the states on free atoms' orbitals, made orthogonal by Löwdin's method, and our own script averages over energy, so counts and shares are approximate.", "A shell's centre is the mean energy of the middle 80% of its filled states, over all its element's atoms, and its marks are the means around their 10% and 90% points. Its count includes its share of the bonds, so a formally empty shell has one too.", "Energies are from the Fermi level, and states are counted down to −12 eV, or −17 for Ga 4s and Ga 4p. A shell may have gaps between its marks, so its centre is a mean and needn't be a level. Weight in a distant band can pull a mark far out, and the centre too.", "Densities of states are of both spins, and are converged to about 5%, except beside narrow peaks and in dips. Those at the Fermi level are averaged over about 0.1 eV, so beside a steep edge they take in its tail.", "The rest of the states lies in shells that aren't named, such as most elements' outer s, or in no orbital, as between the atoms. Most metals' empty p shells aren't projected on, so their neighbours' counts and shares take in part of that weight.", "These states are calculated without spin–orbit coupling, which would split Ir 5d."], "structure": {"cell": {"a": 8.436, "b": 8.927, "c": 2.831}, "sites": [["Mg", "2a", 0, 0, 0], ["Ir", "4j", 0, 0.2647, 0.5], ["Ga", "2b", 0.5, 0, 0], ["Ga", "4e", 0.25, 0.25, 0]], "relaxed_in": "r²SCAN", "starting_structure": "a calculated one from the Alexandria database"}, "values": {"filled_shells": {"Ir 5d": {"electrons_per_atom": 8.2, "centre_eV": -3.47, "lower_mark_eV": -5.9, "upper_mark_eV": -1.4}, "Ga 4s": {"electrons_per_atom": 1.1, "centre_eV": -7.6, "lower_mark_eV": -10.3, "upper_mark_eV": -3.9}, "Ga 4p": {"electrons_per_atom": 2.1, "centre_eV": -4.43, "lower_mark_eV": -8.6, "upper_mark_eV": -1.1}}, "states_at_the_fermi_level_per_eV_per_atom": 0.26, "mean_states_per_eV_per_atom_in_ranges_from_the_fermi_level": {"−1.5 to 0 eV": 0.33, "−0.3 to 0 eV": 0.26, "0 to 0.3 eV": 0.27, "0 to 1.5 eV": 0.38}, "shares_at_the_fermi_level_percent": {"Ga 4p": 44, "Ir 5d": 38, "Ga 4s": 4, "the rest": 15}, "states_at_the_fermi_level_per_eV_per_atom_of_its_element": {"Ir 5d": 0.29, "Ga 4s": 0.02, "Ga 4p": 0.23}}, "ground_state": {"method": "r²SCAN", "program": "our DFT code", "energy_above_hull_meV_per_atom": 75, "magnetic_order": "none"}, "notes_on_the_results": {"notes": ["Within 1.5 eV of the Fermi level the density of states, per eV and atom and averaged over about 0.1 eV, is highest (0.67) at the upper end of that range. Within 1.5 eV of the Fermi level it is lowest (0.26) at −0.20 eV.", "The remaining notes are on the crystal's structure and ground state.", "The crystal's relaxation began in space group Cmcm with 12 atoms in the primitive cell, and ended within 0.03 Å of the higher symmetry of space group Cmmm."]}, "run_times": {"this_property": ["Our DFT code, r²SCAN single point with density of states (6 atoms, 468 k-points, 2,783-point k-mesh for the density of states): 23 s on 16 vCPUs (Intel Xeon)."]}}